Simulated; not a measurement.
{"formula": "PbScInCl6", "space_group": "P312", "property": "refractive index and optical absorption", "method": {"name": "r²SCAN+rVV10 by independent particles, moved to HSE06's gap, without excitons, local fields, phonons or spin–orbit coupling", "program": "dft", "known_error": "In our tests on 54 crystals with direct gaps over 1.2 eV, it missed the refractive index measured below the gap by 3% on average, while Abbe numbers were about a quarter too high, and absorption near the edge was often only half the measured."}, "notes": ["If p, d or f levels of Pb form a band edge, spin–orbit coupling mixes them, which can brighten a weak or forbidden transition, though not one that parity forbids.", "The onsets share the error of HSE06's gap. In our tests on ten halides of Tl or Pb, HSE06 without spin–orbit coupling missed the measured gap by 0.3 eV on average, either way.", "In our tests on five halides of Tl or Pb, HSE06's gap with the coupling was 0.4 to 1.0 eV narrower than the measured one.", "Coordinates of k are in the reciprocal axes of the conventional cell.", "The remaining notes are on the crystal's structure and ground state.", "The gap of a halide in r²SCAN+rVV10 is typically 25 to 35% too narrow, by our tests."], "caution": "Some of these results are doubtful; see the notes after them.", "structure": {"cell": {"a": 7.094, "c": 6.312}, "sites": [["Pb", "1a", 0, 0, 0], ["Sc", "1c", "1/3", "2/3", 0], ["In", "1f", "2/3", "1/3", 0.5], ["Cl", "6l", 0.0554, 0.3734, 0.2315]], "relaxed_in": "r²SCAN+rVV10", "starting_structure": "a calculated one from the Alexandria database"}, "values": {"refractive_index_at_long_wavelengths": 1.93, "electronic_permittivity": 3.74, "refractive_index_at_589_nm": 2.0, "refractive_index_at_589_nm_by_polarisation": {"across c": 2.02, "along c": 1.96}, "birefringence_at_long_wavelengths": 0.055, "birefringence_at_589_nm": 0.062, "abbe_number": 18, "onset_of_direct_absorption_at_1_per_μm_eV": 3.89, "onset_above_band_gap_eV": 0.08, "onset_of_direct_absorption_at_10_per_μm_eV": 4.03, "direct_absorption_at_589_nm_per_μm": 0, "efficiency_of_an_ideal_solar_cell_0.5_μm_thick_by_direct_absorption_percent": 0.1}, "ground_state": {"method": "r²SCAN+rVV10", "program": "dft", "energy_above_hull_meV_per_atom": 45, "magnetic_order": "none"}, "notes_on_the_results": {"notes": ["Every transition is moved up by 0.90 eV, which makes the least direct gap 3.89 eV, as in HSE06. The band gap in HSE06 is 3.82 eV, and without phonons nothing is absorbed between the two.", "The transition across r²SCAN+rVV10's least direct gap, at a point near k = (0, 0, 0.43), is weak: its Kane energy 2|p|²/m is 0.31 eV, as a mean over polarisations (0.46 across c and 0.00 along c). The first transition at that point whose mean Kane energy is 1 eV or more lies 1.37 eV higher.", "The polarisations' onsets lie close together: their spread, from where one reaches 1 per μm to where all do, is 0.03 eV.", "Up to 11 eV, the mean ε₂, smoothed by 0.1 eV, has 5 peaks, of which the lowest in energy and the most prominent are 3.0 at 4.2 eV, 4.4 at 5.1 eV, 6.2 at 6.8 eV and 5.8 at 7.7 eV.", "Spin–orbit coupling, which is left out, narrows the least direct gap by 0.26 eV, and may move the onsets by as much."]}, "run_times": {"this_property": ["HSE06 single point with band energies (9 atoms, 4×4×4 k-mesh, bands at 5 k-points): 46 s on 16 vCPUs (Intel Xeon).", "r²SCAN+rVV10 single point with independent-particle optics (9 atoms, 80 k-points, 94 bands, k·p interpolation between the k-points): 52 s on 4 vCPUs (Intel Xeon).", "r²SCAN+rVV10 single point with independent-particle optics (9 atoms, 80 k-points, 1 k-point for the optics, 26 empty bands): 36 s on 4 vCPUs (Intel Xeon).", "Together these used 18 vCPU-minutes."]}}